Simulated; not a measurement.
{"formula": "Mg4In2N", "space_group": "I4_1/amd", "property": "Bader charges", "method": {"name": "r²SCAN, with Bader's analysis of the density", "program": "our DFT code", "known_error": "In our tests on over 100 crystals, our DFT code's and VASP's mean charges of an element differed by 0.01 e in the median, and by about 0.3 e at most, in perchlorates, where our DFT code's match a calculation with all the electrons."}, "notes": ["A Bader charge is not an oxidation state: in a salt it's usually smaller, and in an alloy it also counts how the atoms share the space.", "Our own script averages the atoms' charges, and gives any maximum of the density on a bond between two like atoms of a non-metal or metalloid to those atoms.", "Electrons between the atoms, as in an electride, count as an atom's unless the density has a maximum there."], "values": {"mean_charges_e": {"Mg": 1.6, "In": -1.89, "N": -2.6}, "mean_basin_volumes_Å3": {"Mg": 6.4, "In": 39.8, "N": 22.0}}, "structure": {"origin_choice": 2, "cell": {"a": 4.393, "c": 26.34}, "sites": [["Mg", "8e", 0, 0.25, 0.1231], ["Mg", "8e", 0, 0.25, 0.7945], ["In", "8e", 0, 0.25, 0.2875], ["N", "4a", 0, 0.75, 0.125]], "relaxed_in": "r²SCAN", "starting_structure": "a calculated one, made by putting other elements into a structure from the Materials Project or the Crystallography Open Database and relaxing it with the learned potential PET-OMat"}, "ground_state": {"method": "r²SCAN", "program": "our DFT code", "energy_above_hull_meV_per_atom": 14, "magnetic_order": "none"}, "run_times": {"this_property": ["Our DFT code, r²SCAN single point with Bader charges (14 atoms, 400 k-points): 29 s on 4 vCPUs (AMD EPYC)."]}}